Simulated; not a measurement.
{"series": "Core levels after adsorption of SiMe3(NHSiMe3) on bare oxides", "what_changes": "the oxide", "about": "These values are gathered from the members' own records, and the series may have further members that aren't given here. A pair of members is compared in the methods that have both. The methods disagree on it if two put it in opposite orders, each by more than any stated margin, and it's otherwise too close to tell if one is within that margin. Signs are counted likewise. A percentage is null where the mean size is within the margin. Agreement between methods doesn't show that they're right.", "quantities": [{"quantity": "Si 2p3/2 binding energy from the clean face's vacuum level, in eV", "methods_and_checks": ["Plane-wave PAW DFT in VASP 6.6.1, as the difference of total energies with and without a core hole, corrected on a surface for the hole's periodic images. Each functional takes the same structure, which r²SCAN+rVV10 in our DFT code relaxed, mostly from a learned potential's proposal. Each element's binding energies are tied to one measured line, so the functionals' agreement on their size shows little, and it's their changes between members that test them. The runs have a frozen core, and on our test molecules r²SCAN's 2p shifts of Al, Si, P and S were on average 6 to 7% larger than all-electron PySCF's, by up to 0.6 eV, and some metals' were off by as large a share or more. A small shift whose initial- and final-state parts nearly cancel can be off by a larger one. A member with unlike atoms of an element gives the sort that its note names. Unless the quantity names an element, that atom can be of another element from one member to the next, as the one that binds comes first. Outside metals each face has its own zero, its vacuum level, so a change of binding energy between faces includes that of their potentials, and spectra wouldn't show it as it stands. Members can differ in their site and coverage, and their own records have the known errors."], "members": [{"member": "bare MgO(100)", "note": "2p3/2 of Si in SiMe3(NHSiMe3) (which has no bond to the surface), bonded to N and 3 C; its sort is unchecked against measurements", "r²SCAN": 105.43, "HSE06": 105.42, "PBEsol": 105.37}, {"member": "bare α-Al₂O₃(0001)", "note": "2p3/2 of Si in SiMe3(NHSiMe3), bonded to N and 3 C; its sort is unchecked against measurements", "r²SCAN": 106.28, "HSE06": 106.3, "PBEsol": 106.24}, {"member": "bare monoclinic ZrO₂(-111)", "note": "2p3/2 of Si in SiMe3(NHSiMe3), bonded to N and 3 C; its sort is unchecked against measurements", "r²SCAN": 106.02, "HSE06": 106.05, "PBEsol": 105.97}, {"member": "bare hexagonal La₂O₃(0001)", "note": "2p3/2 of Si in SiMe3(NHSiMe3), bonded to N and 3 C; its own record has a doubt; its sort is unchecked against measurements. Its energy was slow to settle, as La₂O₃'s is without a hole too.", "r²SCAN": 105.46, "HSE06": 105.5, "PBEsol": 105.38}, {"member": "bare monoclinic HfO₂(-111)", "note": "2p3/2 of Si in SiMe3(NHSiMe3), bonded to N and 3 C; its sort is unchecked against measurements", "r²SCAN": 106.38, "HSE06": 106.42, "PBEsol": 106.32}], "agreement": {"margin": 0.1, "all methods": {"on_each_member's_sign": {"agree": 5, "disagree": 0}, "on_each_pair's_order": {"agree": 8, "disagree": 0, "too_close_to_tell": 2}}, "HSE06 against r²SCAN": {"on_each_member's_sign": {"agree": 5, "disagree": 0}, "on_each_pair's_order": {"agree": 8, "disagree": 0, "too_close_to_tell": 2}, "mean_difference": 0.024, "mean_absolute_difference_as_percent_of_the_mean_size": 0.0, "mean_absolute_difference_in_changes_between_members_as_percent_of_their_mean_size": 4.4}, "PBEsol against r²SCAN": {"on_each_member's_sign": {"agree": 5, "disagree": 0}, "on_each_pair's_order": {"agree": 8, "disagree": 0, "too_close_to_tell": 2}, "mean_difference": -0.058, "mean_absolute_difference_as_percent_of_the_mean_size": 0.1, "mean_absolute_difference_in_changes_between_members_as_percent_of_their_mean_size": 3.3}}}, {"quantity": "shift from free SiMe3(NHSiMe3)'s Si bonded to N and 3 C, in eV", "methods_and_checks": ["Plane-wave PAW DFT in VASP 6.6.1, as the difference of total energies with and without a core hole, corrected on a surface for the hole's periodic images. Each functional takes the same structure, which r²SCAN+rVV10 in our DFT code relaxed, mostly from a learned potential's proposal. Each element's binding energies are tied to one measured line, so the functionals' agreement on their size shows little, and it's their changes between members that test them. The runs have a frozen core, and on our test molecules r²SCAN's 2p shifts of Al, Si, P and S were on average 6 to 7% larger than all-electron PySCF's, by up to 0.6 eV, and some metals' were off by as large a share or more. A small shift whose initial- and final-state parts nearly cancel can be off by a larger one. A member with unlike atoms of an element gives the sort that its note names. Unless the quantity names an element, that atom can be of another element from one member to the next, as the one that binds comes first. Outside metals each face has its own zero, its vacuum level, so a change of binding energy between faces includes that of their potentials, and spectra wouldn't show it as it stands. Members can differ in their site and coverage, and their own records have the known errors."], "members": [{"member": "bare MgO(100)", "note": "2p3/2 of Si in SiMe3(NHSiMe3) (which has no bond to the surface), bonded to N and 3 C; counted from free SiMe3(NHSiMe3)'s Si bonded to N and 3 C; its sort is unchecked against measurements", "r²SCAN": -0.46, "HSE06": -0.49, "PBEsol": -0.52}, {"member": "bare α-Al₂O₃(0001)", "note": "2p3/2 of Si in SiMe3(NHSiMe3), bonded to N and 3 C; counted from free SiMe3(NHSiMe3)'s Si bonded to N and 3 C; its sort is unchecked against measurements", "r²SCAN": 0.38, "HSE06": 0.39, "PBEsol": 0.35}, {"member": "bare monoclinic ZrO₂(-111)", "note": "2p3/2 of Si in SiMe3(NHSiMe3), bonded to N and 3 C; counted from free SiMe3(NHSiMe3)'s Si bonded to N and 3 C; its sort is unchecked against measurements", "r²SCAN": 0.12, "HSE06": 0.14, "PBEsol": 0.09}, {"member": "bare hexagonal La₂O₃(0001)", "note": "2p3/2 of Si in SiMe3(NHSiMe3), bonded to N and 3 C; counted from free SiMe3(NHSiMe3)'s Si bonded to N and 3 C; its own record has a doubt; its sort is unchecked against measurements. Its energy was slow to settle, as La₂O₃'s is without a hole too.", "r²SCAN": -0.43, "HSE06": -0.41, "PBEsol": -0.51}, {"member": "bare monoclinic HfO₂(-111)", "note": "2p3/2 of Si in SiMe3(NHSiMe3), bonded to N and 3 C; counted from free SiMe3(NHSiMe3)'s Si bonded to N and 3 C; its sort is unchecked against measurements", "r²SCAN": 0.49, "HSE06": 0.51, "PBEsol": 0.44}], "agreement": {"margin": 0.1, "all methods": {"on_each_member's_sign": {"agree": 4, "disagree": 0, "too_close_to_tell": 1}, "on_each_pair's_order": {"agree": 8, "disagree": 0, "too_close_to_tell": 2}}, "HSE06 against r²SCAN": {"on_each_member's_sign": {"agree": 5, "disagree": 0}, "on_each_pair's_order": {"agree": 9, "disagree": 0, "too_close_to_tell": 1}, "mean_difference": 0.008, "mean_absolute_difference_as_percent_of_the_mean_size": 5.3, "mean_absolute_difference_in_changes_between_members_as_percent_of_their_mean_size": 4.1}, "PBEsol against r²SCAN": {"on_each_member's_sign": {"agree": 4, "disagree": 0, "too_close_to_tell": 1}, "on_each_pair's_order": {"agree": 8, "disagree": 0, "too_close_to_tell": 2}, "mean_difference": -0.05, "mean_absolute_difference_as_percent_of_the_mean_size": 13.3, "mean_absolute_difference_in_changes_between_members_as_percent_of_their_mean_size": 4.8}}}, {"quantity": "N 1s binding energy from the clean face's vacuum level, in eV", "methods_and_checks": ["Plane-wave PAW DFT in VASP 6.6.1, as the difference of total energies with and without a core hole, corrected on a surface for the hole's periodic images. Each functional takes the same structure, which r²SCAN+rVV10 in our DFT code relaxed, mostly from a learned potential's proposal. Each element's binding energies are tied to one measured line, so the functionals' agreement on their size shows little, and it's their changes between members that test them. The runs have a frozen core, and on our test molecules r²SCAN's 2p shifts of Al, Si, P and S were on average 6 to 7% larger than all-electron PySCF's, by up to 0.6 eV, and some metals' were off by as large a share or more. A small shift whose initial- and final-state parts nearly cancel can be off by a larger one. A member with unlike atoms of an element gives the sort that its note names. Unless the quantity names an element, that atom can be of another element from one member to the next, as the one that binds comes first. Outside metals each face has its own zero, its vacuum level, so a change of binding energy between faces includes that of their potentials, and spectra wouldn't show it as it stands. Members can differ in their site and coverage, and their own records have the known errors."], "members": [{"member": "bare MgO(100)", "note": "1s of N in SiMe3(NHSiMe3) (which has no bond to the surface), bonded to H and 2 Si; its sort is unchecked against measurements", "r²SCAN": 402.7, "HSE06": 402.7, "PBEsol": 402.73}, {"member": "bare α-Al₂O₃(0001)", "note": "1s of N in SiMe3(NHSiMe3), bonded to H and 2 Si, and to Al of the surface; its sort is unchecked against measurements", "r²SCAN": 404.38, "HSE06": 404.42, "PBEsol": 404.41}, {"member": "bare monoclinic ZrO₂(-111)", "note": "1s of N in SiMe3(NHSiMe3), bonded to H and 2 Si, and to Zr of the surface; its sort is unchecked against measurements", "r²SCAN": 403.27, "HSE06": 403.33, "PBEsol": 403.33}, {"member": "bare hexagonal La₂O₃(0001)", "note": "1s of N in SiMe3(NHSiMe3), bonded to H and 2 Si, and to La of the surface; its own record has a doubt; its sort is unchecked against measurements. Its energy was slow to settle, as La₂O₃'s is without a hole too.", "r²SCAN": 402.73, "HSE06": 402.76, "PBEsol": 402.73}, {"member": "bare monoclinic HfO₂(-111)", "note": "1s of N in SiMe3(NHSiMe3), bonded to H and 2 Si, and to Hf of the surface; its sort is unchecked against measurements", "r²SCAN": 403.73, "HSE06": 403.77, "PBEsol": 403.76}], "agreement": {"margin": 0.1, "all methods": {"on_each_member's_sign": {"agree": 5, "disagree": 0}, "on_each_pair's_order": {"agree": 9, "disagree": 0, "too_close_to_tell": 1}}, "HSE06 against r²SCAN": {"on_each_member's_sign": {"agree": 5, "disagree": 0}, "on_each_pair's_order": {"agree": 9, "disagree": 0, "too_close_to_tell": 1}, "mean_difference": 0.034, "mean_absolute_difference_as_percent_of_the_mean_size": 0.0, "mean_absolute_difference_in_changes_between_members_as_percent_of_their_mean_size": 3.0}, "PBEsol against r²SCAN": {"on_each_member's_sign": {"agree": 5, "disagree": 0}, "on_each_pair's_order": {"agree": 9, "disagree": 0, "too_close_to_tell": 1}, "mean_difference": 0.03, "mean_absolute_difference_as_percent_of_the_mean_size": 0.0, "mean_absolute_difference_in_changes_between_members_as_percent_of_their_mean_size": 2.8}}}, {"quantity": "shift from free SiMe3(NHSiMe3)'s N bonded to H and 2 Si, in eV", "methods_and_checks": ["Plane-wave PAW DFT in VASP 6.6.1, as the difference of total energies with and without a core hole, corrected on a surface for the hole's periodic images. Each functional takes the same structure, which r²SCAN+rVV10 in our DFT code relaxed, mostly from a learned potential's proposal. Each element's binding energies are tied to one measured line, so the functionals' agreement on their size shows little, and it's their changes between members that test them. The runs have a frozen core, and on our test molecules r²SCAN's 2p shifts of Al, Si, P and S were on average 6 to 7% larger than all-electron PySCF's, by up to 0.6 eV, and some metals' were off by as large a share or more. A small shift whose initial- and final-state parts nearly cancel can be off by a larger one. A member with unlike atoms of an element gives the sort that its note names. Unless the quantity names an element, that atom can be of another element from one member to the next, as the one that binds comes first. Outside metals each face has its own zero, its vacuum level, so a change of binding energy between faces includes that of their potentials, and spectra wouldn't show it as it stands. Members can differ in their site and coverage, and their own records have the known errors."], "members": [{"member": "bare MgO(100)", "note": "1s of N in SiMe3(NHSiMe3) (which has no bond to the surface), bonded to H and 2 Si; counted from free SiMe3(NHSiMe3)'s N bonded to H and 2 Si; its sort is unchecked against measurements", "r²SCAN": -0.41, "HSE06": -0.42, "PBEsol": -0.46}, {"member": "bare α-Al₂O₃(0001)", "note": "1s of N in SiMe3(NHSiMe3), bonded to H and 2 Si, and to Al of the surface; counted from free SiMe3(NHSiMe3)'s N bonded to H and 2 Si; its sort is unchecked against measurements", "r²SCAN": 1.27, "HSE06": 1.3, "PBEsol": 1.21}, {"member": "bare monoclinic ZrO₂(-111)", "note": "1s of N in SiMe3(NHSiMe3), bonded to H and 2 Si, and to Zr of the surface; counted from free SiMe3(NHSiMe3)'s N bonded to H and 2 Si; its sort is unchecked against measurements", "r²SCAN": 0.17, "HSE06": 0.21, "PBEsol": 0.14}, {"member": "bare hexagonal La₂O₃(0001)", "note": "1s of N in SiMe3(NHSiMe3), bonded to H and 2 Si, and to La of the surface; counted from free SiMe3(NHSiMe3)'s N bonded to H and 2 Si; its own record has a doubt; its sort is unchecked against measurements. Its energy was slow to settle, as La₂O₃'s is without a hole too.", "r²SCAN": -0.38, "HSE06": -0.35, "PBEsol": -0.46}, {"member": "bare monoclinic HfO₂(-111)", "note": "1s of N in SiMe3(NHSiMe3), bonded to H and 2 Si, and to Hf of the surface; counted from free SiMe3(NHSiMe3)'s N bonded to H and 2 Si; its sort is unchecked against measurements", "r²SCAN": 0.62, "HSE06": 0.66, "PBEsol": 0.57}], "agreement": {"margin": 0.1, "all methods": {"on_each_member's_sign": {"agree": 5, "disagree": 0}, "on_each_pair's_order": {"agree": 9, "disagree": 0, "too_close_to_tell": 1}}, "HSE06 against r²SCAN": {"on_each_member's_sign": {"agree": 5, "disagree": 0}, "on_each_pair's_order": {"agree": 9, "disagree": 0, "too_close_to_tell": 1}, "mean_difference": 0.026, "mean_absolute_difference_as_percent_of_the_mean_size": 5.3, "mean_absolute_difference_in_changes_between_members_as_percent_of_their_mean_size": 2.5}, "PBEsol against r²SCAN": {"on_each_member's_sign": {"agree": 5, "disagree": 0}, "on_each_pair's_order": {"agree": 9, "disagree": 0, "too_close_to_tell": 1}, "mean_difference": -0.054, "mean_absolute_difference_as_percent_of_the_mean_size": 9.5, "mean_absolute_difference_in_changes_between_members_as_percent_of_their_mean_size": 2.5}}}, {"quantity": "C 1s binding energy from the clean face's vacuum level, in eV", "methods_and_checks": ["Plane-wave PAW DFT in VASP 6.6.1, as the difference of total energies with and without a core hole, corrected on a surface for the hole's periodic images. Each functional takes the same structure, which r²SCAN+rVV10 in our DFT code relaxed, mostly from a learned potential's proposal. Each element's binding energies are tied to one measured line, so the functionals' agreement on their size shows little, and it's their changes between members that test them. The runs have a frozen core, and on our test molecules r²SCAN's 2p shifts of Al, Si, P and S were on average 6 to 7% larger than all-electron PySCF's, by up to 0.6 eV, and some metals' were off by as large a share or more. A small shift whose initial- and final-state parts nearly cancel can be off by a larger one. A member with unlike atoms of an element gives the sort that its note names. Unless the quantity names an element, that atom can be of another element from one member to the next, as the one that binds comes first. Outside metals each face has its own zero, its vacuum level, so a change of binding energy between faces includes that of their potentials, and spectra wouldn't show it as it stands. Members can differ in their site and coverage, and their own records have the known errors."], "members": [{"member": "bare MgO(100)", "note": "1s of C in SiMe3(NHSiMe3) (which has no bond to the surface), bonded to 3 H and Si; its sort is unchecked against measurements", "r²SCAN": 288.83, "HSE06": 288.84, "PBEsol": 288.81}, {"member": "bare α-Al₂O₃(0001)", "note": "1s of C in SiMe3(NHSiMe3), bonded to 3 H and Si; its sort is unchecked against measurements", "r²SCAN": 289.26, "HSE06": 289.28, "PBEsol": 289.29}, {"member": "bare monoclinic ZrO₂(-111)", "note": "1s of C in SiMe3(NHSiMe3), bonded to 3 H and Si; its sort is unchecked against measurements", "r²SCAN": 289.6, "HSE06": 289.64, "PBEsol": 289.62}, {"member": "bare hexagonal La₂O₃(0001)", "note": "1s of C in SiMe3(NHSiMe3), bonded to 3 H and Si; its own record has a doubt; its sort is unchecked against measurements. Its energy was slow to settle, as La₂O₃'s is without a hole too.", "r²SCAN": 289.15, "HSE06": 289.2, "PBEsol": 289.14}, {"member": "bare monoclinic HfO₂(-111)", "note": "1s of C in SiMe3(NHSiMe3), bonded to 3 H and Si; its sort is unchecked against measurements", "r²SCAN": 289.87, "HSE06": 289.9, "PBEsol": 289.88}], "agreement": {"margin": 0.1, "all methods": {"on_each_member's_sign": {"agree": 5, "disagree": 0}, "on_each_pair's_order": {"agree": 9, "disagree": 0, "too_close_to_tell": 1}}, "HSE06 against r²SCAN": {"on_each_member's_sign": {"agree": 5, "disagree": 0}, "on_each_pair's_order": {"agree": 9, "disagree": 0, "too_close_to_tell": 1}, "mean_difference": 0.03, "mean_absolute_difference_as_percent_of_the_mean_size": 0.0, "mean_absolute_difference_in_changes_between_members_as_percent_of_their_mean_size": 4.0}, "PBEsol against r²SCAN": {"on_each_member's_sign": {"agree": 5, "disagree": 0}, "on_each_pair's_order": {"agree": 10, "disagree": 0}, "mean_difference": 0.006, "mean_absolute_difference_as_percent_of_the_mean_size": 0.0, "mean_absolute_difference_in_changes_between_members_as_percent_of_their_mean_size": 5.1}}}, {"quantity": "shift from free SiMe3(NHSiMe3)'s C bonded to 3 H and Si, in eV", "methods_and_checks": ["Plane-wave PAW DFT in VASP 6.6.1, as the difference of total energies with and without a core hole, corrected on a surface for the hole's periodic images. Each functional takes the same structure, which r²SCAN+rVV10 in our DFT code relaxed, mostly from a learned potential's proposal. Each element's binding energies are tied to one measured line, so the functionals' agreement on their size shows little, and it's their changes between members that test them. The runs have a frozen core, and on our test molecules r²SCAN's 2p shifts of Al, Si, P and S were on average 6 to 7% larger than all-electron PySCF's, by up to 0.6 eV, and some metals' were off by as large a share or more. A small shift whose initial- and final-state parts nearly cancel can be off by a larger one. A member with unlike atoms of an element gives the sort that its note names. Unless the quantity names an element, that atom can be of another element from one member to the next, as the one that binds comes first. Outside metals each face has its own zero, its vacuum level, so a change of binding energy between faces includes that of their potentials, and spectra wouldn't show it as it stands. Members can differ in their site and coverage, and their own records have the known errors."], "members": [{"member": "bare MgO(100)", "note": "1s of C in SiMe3(NHSiMe3) (which has no bond to the surface), bonded to 3 H and Si; counted from free SiMe3(NHSiMe3)'s C bonded to 3 H and Si; its sort is unchecked against measurements", "r²SCAN": -0.76, "HSE06": -0.77, "PBEsol": -0.82}, {"member": "bare α-Al₂O₃(0001)", "note": "1s of C in SiMe3(NHSiMe3), bonded to 3 H and Si; counted from free SiMe3(NHSiMe3)'s C bonded to 3 H and Si; its sort is unchecked against measurements", "r²SCAN": -0.33, "HSE06": -0.32, "PBEsol": -0.35}, {"member": "bare monoclinic ZrO₂(-111)", "note": "1s of C in SiMe3(NHSiMe3), bonded to 3 H and Si; counted from free SiMe3(NHSiMe3)'s C bonded to 3 H and Si; its sort is unchecked against measurements", "r²SCAN": 0.01, "HSE06": 0.03, "PBEsol": -0.02}, {"member": "bare hexagonal La₂O₃(0001)", "note": "1s of C in SiMe3(NHSiMe3), bonded to 3 H and Si; counted from free SiMe3(NHSiMe3)'s C bonded to 3 H and Si; its own record has a doubt; its sort is unchecked against measurements. Its energy was slow to settle, as La₂O₃'s is without a hole too.", "r²SCAN": -0.43, "HSE06": -0.4, "PBEsol": -0.5}, {"member": "bare monoclinic HfO₂(-111)", "note": "1s of C in SiMe3(NHSiMe3), bonded to 3 H and Si; counted from free SiMe3(NHSiMe3)'s C bonded to 3 H and Si; its sort is unchecked against measurements", "r²SCAN": 0.28, "HSE06": 0.29, "PBEsol": 0.24}], "agreement": {"margin": 0.1, "all methods": {"on_each_member's_sign": {"agree": 4, "disagree": 0, "too_close_to_tell": 1}, "on_each_pair's_order": {"agree": 9, "disagree": 0, "too_close_to_tell": 1}}, "HSE06 against r²SCAN": {"on_each_member's_sign": {"agree": 4, "disagree": 0, "too_close_to_tell": 1}, "on_each_pair's_order": {"agree": 9, "disagree": 0, "too_close_to_tell": 1}, "mean_difference": 0.012, "mean_absolute_difference_as_percent_of_the_mean_size": 4.4, "mean_absolute_difference_in_changes_between_members_as_percent_of_their_mean_size": 3.6}, "PBEsol against r²SCAN": {"on_each_member's_sign": {"agree": 4, "disagree": 0, "too_close_to_tell": 1}, "on_each_pair's_order": {"agree": 9, "disagree": 0, "too_close_to_tell": 1}, "mean_difference": -0.044, "mean_absolute_difference_as_percent_of_the_mean_size": 12.2, "mean_absolute_difference_in_changes_between_members_as_percent_of_their_mean_size": 5.2}}}, {"quantity": "shift from the substrate's own line, of a surface atom that the species has changed, in eV", "methods_and_checks": ["Plane-wave PAW DFT in VASP 6.6.1, as the difference of total energies with and without a core hole, corrected on a surface for the hole's periodic images. Each functional takes the same structure, which r²SCAN+rVV10 in our DFT code relaxed, mostly from a learned potential's proposal. Each element's binding energies are tied to one measured line, so the functionals' agreement on their size shows little, and it's their changes between members that test them. The runs have a frozen core, and on our test molecules r²SCAN's 2p shifts of Al, Si, P and S were on average 6 to 7% larger than all-electron PySCF's, by up to 0.6 eV, and some metals' were off by as large a share or more. A small shift whose initial- and final-state parts nearly cancel can be off by a larger one. A member with unlike atoms of an element gives the sort that its note names. Unless the quantity names an element, that atom can be of another element from one member to the next, as the one that binds comes first. Outside metals each face has its own zero, its vacuum level, so a change of binding energy between faces includes that of their potentials, and spectra wouldn't show it as it stands. Members can differ in their site and coverage, and their own records have the known errors."], "members": [{"member": "bare α-Al₂O₃(0001)", "note": "2p3/2 of surface Al bonded to 3 O, and to N of the species; its sort is unchecked against measurements", "r²SCAN": -0.31, "HSE06": -0.25, "PBEsol": -0.21}, {"member": "bare monoclinic ZrO₂(-111)", "note": "3d5/2 of surface Zr bonded to 6 O, and to N of the species; its sort is unchecked against measurements", "r²SCAN": -0.08, "HSE06": -0.08, "PBEsol": -0.1}, {"member": "bare monoclinic HfO₂(-111)", "note": "4f7/2 of surface Hf bonded to 6 O, and to N of the species; its sort is unchecked against measurements", "r²SCAN": 0.17, "HSE06": 0.19, "PBEsol": 0.14}], "agreement": {"margin": 0.1, "all methods": {"on_each_member's_sign": {"agree": 2, "disagree": 0, "too_close_to_tell": 1}, "on_each_pair's_order": {"agree": 3, "disagree": 0}}, "HSE06 against r²SCAN": {"on_each_member's_sign": {"agree": 2, "disagree": 0, "too_close_to_tell": 1}, "on_each_pair's_order": {"agree": 3, "disagree": 0}, "mean_difference": 0.0267, "mean_absolute_difference_as_percent_of_the_mean_size": 14.3, "mean_absolute_difference_in_changes_between_members_as_percent_of_their_mean_size": 12.5}, "PBEsol against r²SCAN": {"on_each_member's_sign": {"agree": 2, "disagree": 0, "too_close_to_tell": 1}, "on_each_pair's_order": {"agree": 3, "disagree": 0}, "mean_difference": 0.0167, "mean_absolute_difference_as_percent_of_the_mean_size": 26.8, "mean_absolute_difference_in_changes_between_members_as_percent_of_their_mean_size": 27.1}}}]}